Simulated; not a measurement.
{"formula": "Rb2CdCr2O8·2H2O", "space_group": "P-1", "property": "band gap under pressure", "method": {"name": "r²SCAN, from cells of slightly less and more volume with the shape and atoms relaxed, at 0 K", "program": "dft", "known_error": "In our tests of r²SCAN on nine mostly stiff crystals without moments, the gap's dE/d ln V was on average 1.0 eV from the measured one and its dE/dP 7 meV per GPa, though a soft crystal's error per GPa can be many times that."}, "notes": ["The remaining notes are on the crystal's structure and ground state.", "In a chromate or an alkali metal's vanadate, the gap in r²SCAN can be too wide, as four were by 15 to 23% in our tests."], "caution": "Some of these results are doubtful; see the notes after them.", "structure": {"cell": {"a": 6.818, "b": 7.713, "c": 11.365, "alpha": 72.77, "beta": 75.24, "gamma": 69.06}, "sites": [["Rb", "2i", 0.2001, 0.2474, 0.0981], ["Rb", "2i", 0.2644, 0.73, 0.4215], ["Cd", "2i", 0.2489, 0.031, 0.7532], ["Cr", "2i", 0.2689, 0.2232, 0.4154], ["Cr", "2i", 0.2661, 0.7713, 0.0756], ["O", "2i", 0.0604, 0.3815, 0.3612], ["O", "2i", 0.1073, 0.8812, 0.1863], ["O", "2i", 0.1505, 0.6482, 0.0403], ["O", "2i", 0.19, 0.098, 0.5536], ["O", "2i", 0.2499, 0.7214, 0.7689], ["O", "2i", 0.2817, 0.3269, 0.7247], ["O", "2i", 0.3218, 0.9338, 0.9505], ["O", "2i", 0.393, 0.0792, 0.3183], ["O", "2i", 0.4315, 0.3286, 0.4256], ["O", "2i", 0.4901, 0.6336, 0.1248], ["H", "2i", 0.1544, 0.4347, 0.7064], ["H", "2i", 0.3154, 0.6299, 0.8386], ["H", "2i", 0.3431, 0.3481, 0.7866], ["H", "2i", 0.3588, 0.6923, 0.6955]], "relaxed_in": "r²SCAN", "starting_structure": "a calculated one from the Materials Project"}, "values": {"gap_slope_with_pressure_meV_per_GPa": -5.3, "gap_slope_with_log_volume_eV": 0.16, "least_direct_gap_slope_with_log_volume_eV": -0.01, "hydrostatic_bulk_modulus_GPa": 30.6}, "ground_state": {"method": "r²SCAN", "program": "dft", "energy_above_hull_meV_per_atom": 0, "band_gap_eV": 3.0, "magnetic_order": "none"}, "notes_on_the_results": {"notes": ["With 2% less and more volume (steps of 0.02 in ln V), and the shape and atoms relaxed, the pressure changes by +0.64 and −0.59 GPa, which is a bulk modulus of 30.6 GPa. Each 1% of volume changes a by 0.38%, b by 0.57% and c by 0.18%, and the angles too.", "The r²SCAN gap changes by −3 meV when squeezed and by +3 meV when stretched, so dE/d ln V is 0.16 eV and dE/dP is −5.3 meV per GPa.", "The least direct gap changes by 0 meV when squeezed and by −1 meV when stretched, so its dE/d ln V is −0.01 eV and its dE/dP is 0.5 meV per GPa.", "A slope of under 1 eV in the volume is within the method's error, so even its sign is unsure."]}, "run_times": {"this_property": ["r²SCAN relaxation in a fixed cell, 11 runs (38 atoms, 90 k-points): from 40 s (5 steps) to 3.9 min (6 steps) on 16 vCPUs, summing to 25 min.", "r²SCAN single point with band energies, 3 runs (38 atoms, 18 k-points, bands at 42 k-points): 10 to 33 s each on 16 vCPUs, summing to 55 s.", "Together these used 6.9 vCPU-hours."]}}